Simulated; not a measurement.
{"formula": "Sr3InRhO6", "space_group": "R-3c", "property": "band gap under pressure", "method": {"name": "r²SCAN, from cells of slightly less and more volume with the shape and atoms relaxed, at 0 K", "program": "dft", "known_error": "In our tests of r²SCAN on nine mostly stiff crystals without moments, the gap's dE/d ln V was on average 1.0 eV from the measured one and its dE/dP 7 meV per GPa, though a soft crystal's error per GPa can be many times that."}, "notes": ["The remaining notes are on the crystal's structure and ground state.", "The gap of an oxide of Zn, Cd, In or tetravalent Sn in r²SCAN is often half the real one."], "structure": {"cell": {"a": 9.631, "c": 11.425}, "sites": [["Sr", "18e", 0.3694, 0, 0.25], ["In", "6a", 0, 0, 0.25], ["Rh", "6b", 0, 0, 0], ["O", "36f", 0.0206, 0.1748, 0.385]], "relaxed_in": "r²SCAN", "starting_structure": "a calculated one from the Materials Project"}, "values": {"gap_slope_with_pressure_meV_per_GPa": 35.7, "gap_slope_with_log_volume_eV": -4.3, "least_direct_gap_slope_with_log_volume_eV": -4.57, "hydrostatic_bulk_modulus_GPa": 120}, "ground_state": {"method": "r²SCAN", "program": "dft", "energy_above_hull_meV_per_atom": 0, "band_gap_eV": 2.16, "magnetic_order": "none"}, "notes_on_the_results": {"notes": ["With 2% less and more volume (steps of 0.02 in ln V), and the shape and atoms relaxed, the pressure changes by +2.51 and −2.30 GPa, which is a bulk modulus of 120 GPa. Each 1% of volume changes a by 0.37% and c by 0.26%.", "The r²SCAN gap changes by +87 meV when squeezed and by −85 meV when stretched, so dE/d ln V is −4.30 eV and dE/dP is 35.7 meV per GPa.", "The least direct gap changes by +92 meV when squeezed and by −90 meV when stretched, so its dE/d ln V is −4.57 eV and its dE/dP is 38.0 meV per GPa."]}, "run_times": {"this_property": ["r²SCAN relaxation in a fixed cell, 5 runs (22 atoms, 128 k-points): from 11 s (1 step) to 23 s (4 steps) on 16 vCPUs (AMD EPYC), summing to 75 s.", "r²SCAN single point with band energies, 3 runs (22 atoms, 32 k-points, bands at 24 k-points): 15 to 16 s each on 4 vCPUs (AMD EPYC), summing to 46 s.", "Together these used 23 vCPU-minutes."]}}